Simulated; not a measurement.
{"material": "monolayer WSSe (Se side down) on Ni(100)", "family": "contacts to monolayer semiconductors", "design": {"channel": "Se-down-WSSe", "contact": "Ni", "face": "(100)"}, "system": "monolayer WSSe (Se side down) on Ni(100)", "channel": "WSSe (Se side down)", "contact": "Ni", "contact_structure": "fcc", "contact_face": "(100)", "method": "One unstrained sheet on a slab of the contact, relaxed in r²SCAN+rVV10 by our DFT code, with 0.1 eV of Gaussian smearing, from a structure that the learned potential PET-MAD had chosen and relaxed. The free sheet's HSE06 band edges, with spin–orbit shifts from r²SCAN in VASP, are placed by the electrostatic potential at the sheet's innermost atoms. The values are the cells' weighted mean.", "check_against_measurements": {"summary": "Against published spectra of 18 monolayers on clean conductors (such as those of Bruix et al.), hole barriers were 0.20 eV off (root mean square, and 0.64 at worst), and the change from one channel to another 0.13 eV off, while three monolayer transistors' electron barriers (Xing et al. and Liu et al.) were 0.16 to 0.63 eV under the calculated ones. The change from one contact to another is much less sure: in those spectra it was 0.23 eV off, no better than predicting no change (0.20), and in devices, mostly of thicker flakes that were calculated as one sheet, it was 0.34 eV off against 0.42, a gain that rests on one laboratory's series, with only 5 of 14 large calculated changes measured at half their size or more. One more measured contact gave no result, as its relaxation didn't settle. A later comparison, with one spectrum each of MoSSe, WSSe, PtTe₂, phosphorene, arsenene and PbI₂ (such as that of Sakano et al.), was worse: their hole barriers were 0.38 eV off (0.73 for phosphorene), and a change of channel 0.41 eV, against 0.73 for predicting none. Beyond those, only the dichalcogenides of Mo and W, PtSe₂, InSe and GaSe were compared. The other properties, the metallic compounds and most of the other contacts weren't.", "properties": {"electron barrier": {"bar": "missed, with an error of 0.23 eV in a change of contact in spectra, against 0.20 for predicting no change, though it met the bar in devices and, over all the spectra, for a change of channel", "least_change_taken_as_resolved": "0.45 eV"}, "hole barrier": {"bar": "missed, with an error of 0.23 eV in a change of contact in spectra, against 0.20 for predicting no change, though it met the bar in devices and, over all the spectra, for a change of channel", "least_change_taken_as_resolved": "0.45 eV"}}, "failed": {"a barrier's change between two contacts, against spectra": "an error in a change of 0.23 eV, against a bar of 0.40 and 0.20 for predicting no change, though it beat that against devices"}}, "limits": "This is an ideal, clean and static contact to an undoped sheet, unlike a metal that is evaporated straight onto one. The free sheet's edges are moved rigidly, which leaves out the contact's screening of the gap and the mixing of their states. Barriers read from transistors can be far lower. Only pure Fe, Co and Ni have spin, and no charge density wave is looked for, though a contact's free top layer can relax into one. The sheet can shift one thin slab's work function by up to about 0.3 eV.", "notes": ["its edges are moved with the potential at its middle, so once carriers enter a band that lies on one side, the barriers can be off by about 0.3 eV"], "caution": "Some of these results are doubtful; see the notes after them.", "definitions": "The electron barrier is the sheet's conduction edge less the Fermi level, and the hole barrier the Fermi level less its valence edge. The spacing is between the two facing planes of atoms. The work of separation parts the two without letting either relax.", "free_sheet": {"structure": "Janus 2H", "lattice_A": [3.233, 3.233], "ionisation_energy_eV": 5.216, "electron_affinity_eV": 3.286}, "values": {"electron_barrier_eV": 0.992, "hole_barrier_eV": 0.938, "work_function_of_slab_underside_eV": 5.055, "vacuum_level_change_on_adding_sheet_eV": -0.104, "rigid_work_of_separation_J_per_m2": 1.229, "spacing_between_outer_planes_A": 2.224}, "cells": [{"contact_thickness": "5 planes", "contact_strains": [0.0218, -0.0168], "area_A2": 90.52, "weight": 0.5, "values": {"electron_barrier_eV": 0.986, "hole_barrier_eV": 0.944, "work_function_of_slab_underside_eV": 5.061, "vacuum_level_change_on_adding_sheet_eV": -0.12, "rigid_work_of_separation_J_per_m2": 1.218, "spacing_between_outer_planes_A": 2.226}, "largest_force_eV_per_A": 0.039, "structure_from_learned_potential": {"cell_A": [[0.0, 5.6, 0.0], [-16.165, 0.0, 0.0], [0.0, 0.0, 26.32]], "symbols": ["W", "S", "Se", "W", "S", "Se", "W", "S", "Se", "W", "S", "Se", "W", "S", "Se", "W", "S", "Se", "W", "S", "Se", "W", "S", "Se", "W", "S", "Se", "W", "S", "Se", "Ni", "Ni", "Ni", "Ni", "Ni", "Ni", "Ni", "Ni", "Ni", "Ni", "Ni", "Ni", "Ni", "Ni", "Ni", "Ni", "Ni", "Ni", "Ni", "Ni", "Ni", "Ni", "Ni", "Ni", "Ni", "Ni", "Ni", "Ni", "Ni", "Ni", "Ni", "Ni", "Ni", "Ni", "Ni", "Ni", "Ni", "Ni", "Ni", "Ni", "Ni", "Ni", "Ni", "Ni", "Ni", "Ni", "Ni", "Ni", "Ni", "Ni", "Ni", "Ni", "Ni", "Ni", "Ni", "Ni", "Ni", "Ni", "Ni", "Ni", "Ni", "Ni", "Ni", "Ni", "Ni", "Ni", "Ni", "Ni", "Ni", "Ni", "Ni", "Ni", "Ni", "Ni", "Ni"], "positions_A": [[-19.725, 1.298, 17.715], [-19.682, 3.169, 19.242], [-19.78, 3.168, 16.018], [-21.351, 4.098, 17.766], [-21.313, 5.975, 19.29], [-21.383, 5.96, 16.076], [-16.496, 1.303, 17.635], [-16.478, 3.171, 19.16], [-16.502, 3.157, 15.909], [-18.109, 4.106, 17.658], [-18.078, 5.963, 19.191], [-18.146, 5.972, 15.903], [-13.25, 1.328, 17.667], [-13.291, 3.184, 19.199], [-13.198, 3.213, 15.926], [-14.866, 4.118, 17.636], [-14.881, 5.98, 19.165], [-14.873, 5.984, 15.917], [-10.018, 1.321, 17.777], [-10.044, 3.195, 19.302], [-9.999, 3.181, 16.084], [-11.636, 4.125, 17.733], [-11.682, 5.996, 19.254], [-11.578, 5.99, 16.014], [-6.799, 1.314, 17.789], [-6.786, 3.179, 19.316], [-6.797, 3.178, 16.047], [-8.403, 4.116, 17.787], [-8.414, 5.983, 19.32], [-8.393, 5.99, 16.073], [-2.142, 4.516, 13.787], [-1.083, 2.271, 13.792], [0.011, 0.006, 13.789], [-4.278, 3.361, 13.812], [-3.206, 1.126, 13.794], [-7.54, 4.475, 13.814], [-6.465, 2.273, 13.831], [-5.382, 0.024, 13.83], [-9.71, 3.341, 13.831], [-8.614, 1.087, 13.836], [-12.945, 4.426, 13.804], [-11.872, 2.218, 13.794], [-10.809, -0.003, 13.824], [-15.102, 3.346, 13.792], [-14.013, 1.088, 13.789], [-1.603, 0.579, 12.099], [-0.538, 3.933, 12.09], [-15.628, 1.679, 12.086], [-3.776, 5.05, 12.102], [-2.689, 2.813, 12.094], [-6.999, 0.567, 12.122], [-5.915, 3.932, 12.124], [-4.85, 1.693, 12.121], [-9.17, 5.03, 12.129], [-8.089, 2.792, 12.125], [-12.4, 0.54, 12.106], [-11.313, 3.909, 12.106], [-10.233, 1.667, 12.12], [-14.546, 5.023, 12.092], [-13.48, 2.777, 12.104], [-1.078, 2.24, 10.385], [0.0, 0.0, 10.385], [-15.087, 3.36, 10.385], [-3.233, 1.12, 10.385], [-2.155, 4.48, 10.385], [-6.466, 2.24, 10.385], [-5.388, 0.0, 10.385], [-4.311, 3.36, 10.385], [-8.621, 1.12, 10.385], [-7.544, 4.48, 10.385], [-11.854, 2.24, 10.385], [-10.777, 0.0, 10.385], [-9.699, 3.36, 10.385], [-14.01, 1.12, 10.385], [-12.932, 4.48, 10.385], [-0.539, 3.92, 8.662], [-15.626, 1.68, 8.662], [-14.548, 5.04, 8.662], [-2.694, 2.8, 8.662], [-1.616, 0.56, 8.662], [-5.927, 3.92, 8.662], [-4.85, 1.68, 8.662], [-3.772, 5.04, 8.662], [-8.082, 2.8, 8.662], [-7.005, 0.56, 8.662], [-11.316, 3.92, 8.662], [-10.238, 1.68, 8.662], [-9.16, 5.04, 8.662], [-13.471, 2.8, 8.662], [-12.393, 0.56, 8.662], [0.0, 0.0, 7.0], [-15.087, 3.36, 7.0], [-14.01, 1.12, 7.0], [-2.155, 4.48, 7.0], [-1.078, 2.24, 7.0], [-5.388, 0.0, 7.0], [-4.311, 3.36, 7.0], [-3.233, 1.12, 7.0], [-7.544, 4.48, 7.0], [-6.466, 2.24, 7.0], [-10.777, 0.0, 7.0], [-9.699, 3.36, 7.0], [-8.621, 1.12, 7.0], [-12.932, 4.48, 7.0], [-11.854, 2.24, 7.0]]}, "structure_after_dft": {"cell_A": [[0.0, 5.6, 0.0], [-16.165, 0.0, 0.0], [0.0, 0.0, 26.32]], "symbols": ["W", "S", "Se", "W", "S", "Se", "W", "S", "Se", "W", "S", "Se", "W", "S", "Se", "W", "S", "Se", "W", "S", "Se", "W", "S", "Se", "W", "S", "Se", "W", "S", "Se", "Ni", "Ni", "Ni", "Ni", "Ni", "Ni", "Ni", "Ni", "Ni", "Ni", "Ni", "Ni", "Ni", "Ni", "Ni", "Ni", "Ni", "Ni", "Ni", "Ni", "Ni", "Ni", "Ni", "Ni", "Ni", "Ni", "Ni", "Ni", "Ni", "Ni", "Ni", "Ni", "Ni", "Ni", "Ni", "Ni", "Ni", "Ni", "Ni", "Ni", "Ni", "Ni", "Ni", "Ni", "Ni", "Ni", "Ni", "Ni", "Ni", "Ni", "Ni", "Ni", "Ni", "Ni", "Ni", "Ni", "Ni", "Ni", "Ni", "Ni", "Ni", "Ni", "Ni", "Ni", "Ni", "Ni", "Ni", "Ni", "Ni", "Ni", "Ni", "Ni", "Ni", "Ni", "Ni"], "positions_A": [[-19.728, 1.288, 17.76], [-19.675, 3.159, 19.286], [-19.806, 3.163, 16.066], [-21.356, 4.09, 17.833], [-21.308, 5.972, 19.345], [-21.4, 5.943, 16.129], [-16.494, 1.295, 17.671], [-16.474, 3.163, 19.189], [-16.5, 3.147, 15.939], [-18.112, 4.095, 17.695], [-18.073, 5.951, 19.228], [-18.154, 5.962, 15.936], [-13.242, 1.334, 17.712], [-13.297, 3.187, 19.247], [-13.179, 3.223, 15.954], [-14.859, 4.114, 17.671], [-14.88, 5.976, 19.198], [-14.857, 5.994, 15.953], [-10.021, 1.325, 17.842], [-10.052, 3.202, 19.358], [-9.99, 3.192, 16.136], [-11.639, 4.131, 17.79], [-11.69, 6.002, 19.309], [-11.56, 5.989, 16.059], [-6.803, 1.31, 17.858], [-6.79, 3.177, 19.385], [-6.804, 3.164, 16.117], [-8.403, 4.122, 17.852], [-8.42, 5.985, 19.386], [-8.4, 6.002, 16.13], [-2.142, 4.514, 13.768], [-1.08, 2.27, 13.795], [0.005, 0.004, 13.781], [-4.267, 3.37, 13.843], [-3.204, 1.129, 13.781], [-7.532, 4.487, 13.809], [-6.459, 2.281, 13.854], [-5.37, 0.035, 13.865], [-9.713, 3.341, 13.866], [-8.609, 1.098, 13.868], [-12.947, 4.445, 13.8], [-11.874, 2.229, 13.778], [-10.806, -0.0, 13.844], [-15.1, 3.341, 13.794], [-14.025, 1.091, 13.801], [-1.603, 0.583, 12.096], [-0.535, 3.934, 12.092], [-15.628, 1.678, 12.088], [-3.784, 5.052, 12.104], [-2.688, 2.819, 12.1], [-6.996, 0.571, 12.132], [-5.913, 3.937, 12.13], [-4.851, 1.698, 12.126], [-9.17, 5.031, 12.137], [-8.092, 2.792, 12.136], [-12.4, 0.541, 12.113], [-11.307, 3.912, 12.11], [-10.23, 1.67, 12.125], [-14.546, 5.021, 12.095], [-13.485, 2.777, 12.108], [-1.078, 2.24, 10.377], [0.0, 0.0, 10.377], [-15.087, 3.36, 10.377], [-3.233, 1.12, 10.377], [-2.155, 4.48, 10.377], [-6.466, 2.24, 10.377], [-5.388, 0.0, 10.377], [-4.311, 3.36, 10.377], [-8.621, 1.12, 10.377], [-7.544, 4.48, 10.377], [-11.854, 2.24, 10.377], [-10.777, 0.0, 10.377], [-9.699, 3.36, 10.377], [-14.01, 1.12, 10.377], [-12.932, 4.48, 10.377], [-0.539, 3.92, 8.622], [-15.626, 1.68, 8.622], [-14.548, 5.04, 8.622], [-2.694, 2.8, 8.622], [-1.616, 0.56, 8.622], [-5.927, 3.92, 8.622], [-4.85, 1.68, 8.622], [-3.772, 5.04, 8.622], [-8.082, 2.8, 8.622], [-7.005, 0.56, 8.622], [-11.316, 3.92, 8.622], [-10.238, 1.68, 8.622], [-9.16, 5.04, 8.622], [-13.471, 2.8, 8.622], [-12.393, 0.56, 8.622], [0.0, 0.0, 6.954], [-15.087, 3.36, 6.954], [-14.01, 1.12, 6.954], [-2.155, 4.48, 6.954], [-1.078, 2.24, 6.954], [-5.388, 0.0, 6.954], [-4.311, 3.36, 6.954], [-3.233, 1.12, 6.954], [-7.544, 4.48, 6.954], [-6.466, 2.24, 6.954], [-10.777, 0.0, 6.954], [-9.699, 3.36, 6.954], [-8.621, 1.12, 6.954], [-12.932, 4.48, 6.954], [-11.854, 2.24, 6.954]]}}, {"contact_thickness": "6 planes", "contact_strains": [0.0218, -0.0168], "area_A2": 90.52, "weight": 0.5, "values": {"electron_barrier_eV": 0.998, "hole_barrier_eV": 0.932, "work_function_of_slab_underside_eV": 5.048, "vacuum_level_change_on_adding_sheet_eV": -0.088, "rigid_work_of_separation_J_per_m2": 1.241, "spacing_between_outer_planes_A": 2.223}, "largest_force_eV_per_A": 0.032, "structure_from_learned_potential": {"cell_A": [[0.0, 5.6, 0.0], [-16.165, 0.0, 0.0], [0.0, 0.0, 28.042]], "symbols": ["W", "S", "Se", "W", "S", "Se", "W", "S", "Se", "W", "S", "Se", "W", "S", "Se", "W", "S", "Se", "W", "S", "Se", "W", "S", "Se", "W", "S", "Se", "W", "S", "Se", "Ni", "Ni", "Ni", "Ni", "Ni", "Ni", "Ni", "Ni", "Ni", "Ni", "Ni", "Ni", "Ni", "Ni", "Ni", "Ni", "Ni", "Ni", "Ni", "Ni", "Ni", "Ni", "Ni", "Ni", "Ni", "Ni", "Ni", "Ni", "Ni", "Ni", "Ni", "Ni", "Ni", "Ni", "Ni", "Ni", "Ni", "Ni", "Ni", "Ni", "Ni", "Ni", "Ni", "Ni", "Ni", "Ni", "Ni", "Ni", "Ni", "Ni", "Ni", "Ni", "Ni", "Ni", "Ni", "Ni", "Ni", "Ni", "Ni", "Ni", "Ni", "Ni", "Ni", "Ni", "Ni", "Ni", "Ni", "Ni", "Ni", "Ni", "Ni", "Ni", "Ni", "Ni", "Ni", "Ni", "Ni", "Ni", "Ni", "Ni", "Ni", "Ni", "Ni", "Ni", "Ni", "Ni", "Ni", "Ni", "Ni", "Ni"], "positions_A": [[-19.744, 1.302, 19.442], [-19.701, 3.173, 20.969], [-19.798, 3.172, 17.746], [-21.369, 4.102, 19.492], [-21.334, 5.979, 21.016], [-21.4, 5.964, 17.802], [-16.515, 1.308, 19.359], [-16.495, 3.176, 20.884], [-16.522, 3.162, 17.634], [-18.128, 4.111, 19.385], [-18.095, 5.968, 20.917], [-18.166, 5.976, 17.631], [-13.268, 1.334, 19.386], [-13.308, 3.191, 20.919], [-13.218, 3.22, 17.646], [-14.885, 4.125, 19.357], [-14.898, 5.986, 20.887], [-14.893, 5.99, 17.638], [-10.036, 1.328, 19.497], [-10.064, 3.201, 21.022], [-10.017, 3.188, 17.804], [-11.654, 4.133, 19.452], [-11.701, 6.003, 20.973], [-11.596, 5.998, 17.732], [-6.817, 1.318, 19.513], [-6.806, 3.184, 21.041], [-6.814, 3.183, 17.771], [-8.422, 4.122, 19.509], [-8.434, 5.989, 21.042], [-8.41, 5.996, 17.796], [-2.141, 4.517, 15.508], [-1.082, 2.272, 15.513], [0.011, 0.006, 15.51], [-4.278, 3.361, 15.536], [-3.206, 1.126, 15.516], [-7.54, 4.474, 15.534], [-6.466, 2.273, 15.552], [-5.382, 0.025, 15.552], [-9.711, 3.34, 15.55], [-8.614, 1.086, 15.558], [-12.945, 4.425, 15.524], [-11.872, 2.216, 15.513], [-10.81, -0.004, 15.544], [-15.102, 3.345, 15.512], [-14.014, 1.088, 15.51], [-1.603, 0.579, 13.821], [-0.538, 3.934, 13.812], [-15.628, 1.679, 13.807], [-3.776, 5.05, 13.825], [-2.689, 2.813, 13.816], [-6.999, 0.567, 13.844], [-5.915, 3.932, 13.846], [-4.85, 1.692, 13.844], [-9.17, 5.029, 13.851], [-8.089, 2.791, 13.847], [-12.401, 0.539, 13.827], [-11.314, 3.909, 13.827], [-10.232, 1.666, 13.84], [-14.546, 5.022, 13.813], [-13.48, 2.776, 13.824], [-1.078, 2.24, 12.107], [0.0, 0.0, 12.107], [-15.087, 3.36, 12.107], [-3.233, 1.12, 12.107], [-2.155, 4.48, 12.107], [-6.466, 2.24, 12.107], [-5.388, 0.0, 12.107], [-4.311, 3.36, 12.107], [-8.621, 1.12, 12.107], [-7.544, 4.48, 12.107], [-11.854, 2.24, 12.107], [-10.777, 0.0, 12.107], [-9.699, 3.36, 12.107], [-14.01, 1.12, 12.107], [-12.932, 4.48, 12.107], [-0.539, 3.92, 10.384], [-15.626, 1.68, 10.384], [-14.548, 5.04, 10.384], [-2.694, 2.8, 10.384], [-1.616, 0.56, 10.384], [-5.927, 3.92, 10.384], [-4.85, 1.68, 10.384], [-3.772, 5.04, 10.384], [-8.082, 2.8, 10.384], [-7.005, 0.56, 10.384], [-11.316, 3.92, 10.384], [-10.238, 1.68, 10.384], [-9.16, 5.04, 10.384], [-13.471, 2.8, 10.384], [-12.393, 0.56, 10.384], [0.0, 0.0, 8.662], [-15.087, 3.36, 8.662], [-14.01, 1.12, 8.662], [-2.155, 4.48, 8.662], [-1.078, 2.24, 8.662], [-5.388, 0.0, 8.662], [-4.311, 3.36, 8.662], [-3.233, 1.12, 8.662], [-7.544, 4.48, 8.662], [-6.466, 2.24, 8.662], [-10.777, 0.0, 8.662], [-9.699, 3.36, 8.662], [-8.621, 1.12, 8.662], [-12.932, 4.48, 8.662], [-11.854, 2.24, 8.662], [-15.626, 1.68, 7.0], [-14.548, 5.04, 7.0], [-13.471, 2.8, 7.0], [-1.616, 0.56, 7.0], [-0.539, 3.92, 7.0], [-4.85, 1.68, 7.0], [-3.772, 5.04, 7.0], [-2.694, 2.8, 7.0], [-7.005, 0.56, 7.0], [-5.927, 3.92, 7.0], [-10.238, 1.68, 7.0], [-9.16, 5.04, 7.0], [-8.082, 2.8, 7.0], [-12.393, 0.56, 7.0], [-11.316, 3.92, 7.0]]}, "structure_after_dft": {"cell_A": [[0.0, 5.6, 0.0], [-16.165, 0.0, 0.0], [0.0, 0.0, 28.042]], "symbols": ["W", "S", "Se", "W", "S", "Se", "W", "S", "Se", "W", "S", "Se", "W", "S", "Se", "W", "S", "Se", "W", "S", "Se", "W", "S", "Se", "W", "S", "Se", "W", "S", "Se", "Ni", "Ni", "Ni", "Ni", "Ni", "Ni", "Ni", "Ni", "Ni", "Ni", "Ni", "Ni", "Ni", "Ni", "Ni", "Ni", "Ni", "Ni", "Ni", "Ni", "Ni", "Ni", "Ni", "Ni", "Ni", "Ni", "Ni", "Ni", "Ni", "Ni", "Ni", "Ni", "Ni", "Ni", "Ni", "Ni", "Ni", "Ni", "Ni", "Ni", "Ni", "Ni", "Ni", "Ni", "Ni", "Ni", "Ni", "Ni", "Ni", "Ni", "Ni", "Ni", "Ni", "Ni", "Ni", "Ni", "Ni", "Ni", "Ni", "Ni", "Ni", "Ni", "Ni", "Ni", "Ni", "Ni", "Ni", "Ni", "Ni", "Ni", "Ni", "Ni", "Ni", "Ni", "Ni", "Ni", "Ni", "Ni", "Ni", "Ni", "Ni", "Ni", "Ni", "Ni", "Ni", "Ni", "Ni", "Ni", "Ni", "Ni"], "positions_A": [[-19.747, 1.294, 19.485], [-19.694, 3.165, 21.011], [-19.825, 3.168, 17.792], [-21.376, 4.096, 19.558], [-21.328, 5.978, 21.07], [-21.417, 5.95, 17.853], [-16.514, 1.299, 19.393], [-16.491, 3.168, 20.912], [-16.519, 3.152, 17.661], [-18.131, 4.1, 19.419], [-18.091, 5.957, 20.953], [-18.175, 5.968, 17.662], [-13.261, 1.34, 19.432], [-13.315, 3.192, 20.968], [-13.197, 3.228, 17.674], [-14.877, 4.119, 19.392], [-14.898, 5.981, 20.919], [-14.877, 5.998, 17.674], [-10.039, 1.331, 19.564], [-10.071, 3.208, 21.08], [-10.007, 3.197, 17.858], [-11.657, 4.137, 19.511], [-11.709, 6.008, 21.03], [-11.577, 5.995, 17.779], [-6.821, 1.317, 19.581], [-6.81, 3.183, 21.109], [-6.821, 3.171, 17.838], [-8.421, 4.128, 19.575], [-8.439, 5.992, 21.109], [-8.418, 6.008, 17.854], [-2.141, 4.514, 15.494], [-1.079, 2.27, 15.518], [0.007, 0.003, 15.506], [-4.266, 3.368, 15.567], [-3.203, 1.128, 15.509], [-7.532, 4.485, 15.537], [-6.46, 2.28, 15.577], [-5.37, 0.034, 15.588], [-9.716, 3.342, 15.588], [-8.611, 1.096, 15.592], [-12.948, 4.447, 15.524], [-11.876, 2.23, 15.504], [-10.809, 0.001, 15.567], [-15.1, 3.341, 15.52], [-14.026, 1.092, 15.525], [-1.603, 0.583, 13.821], [-0.534, 3.934, 13.816], [-15.627, 1.678, 13.812], [-3.784, 5.051, 13.83], [-2.69, 2.818, 13.824], [-6.998, 0.57, 13.857], [-5.914, 3.936, 13.854], [-4.851, 1.696, 13.851], [-9.17, 5.03, 13.863], [-8.092, 2.792, 13.861], [-12.4, 0.543, 13.837], [-11.308, 3.914, 13.834], [-10.23, 1.672, 13.849], [-14.546, 5.021, 13.818], [-13.484, 2.778, 13.832], [-1.078, 2.24, 12.106], [0.0, 0.0, 12.106], [-15.087, 3.36, 12.106], [-3.233, 1.12, 12.106], [-2.155, 4.48, 12.106], [-6.466, 2.24, 12.106], [-5.388, 0.0, 12.106], [-4.311, 3.36, 12.106], [-8.621, 1.12, 12.106], [-7.544, 4.48, 12.106], [-11.854, 2.24, 12.106], [-10.777, 0.0, 12.106], [-9.699, 3.36, 12.106], [-14.01, 1.12, 12.106], [-12.932, 4.48, 12.106], [-0.539, 3.92, 10.372], [-15.626, 1.68, 10.372], [-14.548, 5.04, 10.372], [-2.694, 2.8, 10.372], [-1.616, 0.56, 10.372], [-5.927, 3.92, 10.372], [-4.85, 1.68, 10.372], [-3.772, 5.04, 10.372], [-8.082, 2.8, 10.372], [-7.005, 0.56, 10.372], [-11.316, 3.92, 10.372], [-10.238, 1.68, 10.372], [-9.16, 5.04, 10.372], [-13.471, 2.8, 10.372], [-12.393, 0.56, 10.372], [0.0, 0.0, 8.62], [-15.087, 3.36, 8.62], [-14.01, 1.12, 8.62], [-2.155, 4.48, 8.62], [-1.078, 2.24, 8.62], [-5.388, 0.0, 8.62], [-4.311, 3.36, 8.62], [-3.233, 1.12, 8.62], [-7.544, 4.48, 8.62], [-6.466, 2.24, 8.62], [-10.777, 0.0, 8.62], [-9.699, 3.36, 8.62], [-8.621, 1.12, 8.62], [-12.932, 4.48, 8.62], [-11.854, 2.24, 8.62], [-15.626, 1.68, 6.954], [-14.548, 5.04, 6.954], [-13.471, 2.8, 6.954], [-1.616, 0.56, 6.954], [-0.539, 3.92, 6.954], [-4.85, 1.68, 6.954], [-3.772, 5.04, 6.954], [-2.694, 2.8, 6.954], [-7.005, 0.56, 6.954], [-5.927, 3.92, 6.954], [-10.238, 1.68, 6.954], [-9.16, 5.04, 6.954], [-8.082, 2.8, 6.954], [-12.393, 0.56, 6.954], [-11.316, 3.92, 6.954]]}}], "notes_on_the_results": {"notes": ["the sheet is polar, so its ionisation energy and affinity are those of the side that faces the contact; on the free sheet's far side the vacuum level differs from that side's by +0.71 eV, in r²SCAN", "the sheet is chemically bound, by over 1 J/m², so mixed states may lie in its gap, and the barriers only say where the free sheet's edges would lie"]}, "run_times": ["starting structure from the learned potential PET-MAD, 2 runs (105 to 120 atoms): 91 to 101 s each on 16 vCPUs (AMD EPYC).", "r²SCAN+rVV10 relaxation in our DFT code, 2 runs (105 to 120 atoms): 1,776 to 3,226 s each on 60 vCPUs (Intel Xeon).", "r²SCAN+rVV10 single point in our DFT code, 2 runs (105 to 120 atoms): 2,166 to 10,450 s each on 60 vCPUs (AMD EPYC).", "r²SCAN+rVV10 single points on the whole and its two parts in our DFT code, 2 runs (105 to 120 atoms): 1,553 to 3,597 s each on 60 vCPUs (AMD EPYC, Intel Xeon)."]}